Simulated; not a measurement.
{"formula": "Fe14RhIr", "space_group": "P4/mmm", "property": "orbital make-up of the electronic states", "method": {"name": "r²SCAN, with Löwdin's projections of the states", "program": "our DFT code", "known_error": "In our tests on 61 crystals, our DFT code and VASP agreed within 0.05 eV on a centre and 1 point on a share nine times in ten, but another choice of orbitals often changes a share by 10 to 60% of itself, and typically moves a centre by 0.1 eV, or by 0.3 for an early metal's d and 0.7 for a metal's p."}, "notes": ["Our DFT code projects the states on free atoms' orbitals, made orthogonal by Löwdin's method, and our own script averages over energy, so counts and shares are approximate.", "A shell's centre is the mean energy of the middle 80% of its filled states, over all its element's atoms, and its marks are the means around their 10% and 90% points. Its count includes its share of the bonds, so a formally empty shell has one too.", "Energies are from the Fermi level, and states are counted down to −12 eV. A shell may have gaps between its marks, so its centre is a mean and needn't be a level. Weight in a distant band can pull a mark far out, and the centre too.", "Densities of states are of both spins, and are converged to about 5%, except beside narrow peaks and in dips. Those at the Fermi level are averaged over about 0.1 eV, so beside a steep edge they take in its tail.", "The rest of the states lies in shells that aren't named, such as most elements' outer s, or in no orbital, as between the atoms. Most metals' empty p shells aren't projected on, so their neighbours' counts and shares take in part of that weight.", "These states are calculated without spin–orbit coupling, which would split Ir 5d.", "The remaining notes are on the crystal's structure and ground state.", "r²SCAN puts the magnetic metals Cr, Fe and Co too low in energy beside many of their compounds, so one that has been made can seem unstable, most of all where that element is among its competing phases.", "The magnetic orders were compared without spin–orbit coupling, which is strong on Rh and Ir, and can change which is lowest.", "r²SCAN can give a metal moments that are too large, or that the real one lacks, and can choose the wrong order."], "values": {"filled_shells": {"Fe 3d": {"electrons_per_atom": 6.7, "centre_eV": -2.43, "lower_mark_eV": -4.6, "upper_mark_eV": -0.7}, "Rh 4d": {"electrons_per_atom": 8.4, "centre_eV": -3.09, "lower_mark_eV": -5.1, "upper_mark_eV": -1.0}, "Ir 5d": {"electrons_per_atom": 8.1, "centre_eV": -3.33, "lower_mark_eV": -5.3, "upper_mark_eV": -0.9}}, "states_at_the_fermi_level_per_eV_per_atom": 0.63, "mean_states_per_eV_per_atom_in_ranges_from_the_fermi_level": {"−1.5 to 0 eV": 1.4, "−0.3 to 0 eV": 0.81, "0 to 0.3 eV": 0.4, "0 to 1.5 eV": 0.52}, "shares_at_the_fermi_level_percent": {"Fe 3d": 82, "Ir 5d": 4, "Rh 4d": 3, "the rest": 12}, "states_at_the_fermi_level_per_eV_per_atom_of_its_element": {"Fe 3d": 0.6, "Rh 4d": 0.26, "Ir 5d": 0.36}}, "structure": {"cell": {"a": 5.793, "c": 5.807}, "sites": [["Fe", "1a", 0, 0, 0], ["Fe", "1c", 0.5, 0.5, 0], ["Fe", "2e", 0, 0.5, 0.5], ["Fe", "2f", 0, 0.5, 0], ["Fe", "8r", 0.2495, 0.2495, 0.2445], ["Rh", "1b", 0, 0, 0.5], ["Ir", "1d", 0.5, 0.5, 0.5]], "relaxed_in": "r²SCAN", "starting_structure": "a calculated one from the Alexandria database"}, "ground_state": {"method": "r²SCAN", "program": "our DFT code", "energy_above_hull_meV_per_atom": 5, "magnetic_order": "ferromagnetic"}, "notes_on_the_results": {"notes": ["Within 1.5 eV of the Fermi level the density of states, per eV and atom and averaged over about 0.1 eV, is highest (1.91) at −0.80 eV. It stays above half of that from −2.43 to −0.28 eV, which reaches beyond those 1.5 eV. Within 1.5 eV of the Fermi level it is lowest (0.28) at +0.30 eV."]}, "run_times": {"this_property": ["Our DFT code, r²SCAN single point with density of states (16 atoms, 6×6×6 k-mesh, 12×12×12 k-mesh for the density of states, spin-polarised): 86 s on 16 vCPUs (AMD EPYC)."]}}